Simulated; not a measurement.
{"formula": "PdSc6Se3S2", "space_group": "C2/m", "property": "orbital make-up of the electronic states", "method": {"name": "r²SCAN, with Löwdin's projections of the states", "program": "our DFT code", "known_error": "In our tests on 61 crystals, our DFT code and VASP agreed within 0.05 eV on a centre and 1 point on a share nine times in ten, but another choice of orbitals often changes a share by 10 to 60% of itself, and typically moves a centre by 0.1 eV, or by 0.3 for an early metal's d and 0.7 for a metal's p."}, "notes": ["Our DFT code projects the states on free atoms' orbitals, made orthogonal by Löwdin's method, and our own script averages over energy, so counts and shares are approximate.", "A shell's centre is the mean energy of the middle 80% of its filled states, over all its element's atoms, and its marks are the means around their 10% and 90% points. Its count includes its share of the bonds, so a formally empty shell has one too.", "Energies are from the Fermi level, and states are counted down to −12 eV, or −17 for Sc 3d, Se 4p and S 3p. A shell may have gaps between its marks, so its centre is a mean and needn't be a level. Weight in a distant band can pull a mark far out, and the centre too.", "Densities of states are of both spins, and are converged to about 5%, except beside narrow peaks and in dips. Those at the Fermi level are averaged over about 0.1 eV, so beside a steep edge they take in its tail.", "The rest of the states lies in shells that aren't named, such as most elements' outer s, or in no orbital, as between the atoms. Most metals' empty p shells aren't projected on, so their neighbours' counts and shares take in part of that weight.", "The d shell of Sc is wide enough to take in part of the neighbours' states, so its weight in the filled states and at the Fermi level can be too high.", "These states are calculated without spin–orbit coupling, which would split Se 4p."], "values": {"filled_shells": {"Pd 4d": {"electrons_per_atom": 9.2, "centre_eV": -3.84, "lower_mark_eV": -4.6, "upper_mark_eV": -3.4}, "Sc 3d": {"electrons_per_atom": 1.9, "centre_eV": -3.06, "lower_mark_eV": null, "upper_mark_eV": -0.3}, "Se 4p": {"electrons_per_atom": 4.8, "centre_eV": -4.91, "lower_mark_eV": -6.4, "upper_mark_eV": -3.5}, "S 3p": {"electrons_per_atom": 4.8, "centre_eV": -5.64, "lower_mark_eV": -6.8, "upper_mark_eV": -4.4}}, "states_at_the_fermi_level_per_eV_per_atom": 0.5, "mean_states_per_eV_per_atom_in_ranges_from_the_fermi_level": {"−1.5 to 0 eV": 0.33, "−0.3 to 0 eV": 0.47, "0 to 0.3 eV": 0.59, "0 to 1.5 eV": 0.88}, "shares_at_the_fermi_level_percent": {"Sc 3d": 81, "Se 4p": 4, "Pd 4d": 2, "S 3p": 1, "the rest": 13}, "states_at_the_fermi_level_per_eV_per_atom_of_its_element": {"Pd 4d": 0.095, "Sc 3d": 0.81, "Se 4p": 0.072, "S 3p": 0.039}}, "structure": {"cell": {"a": 16.65, "b": 3.75, "c": 7.695, "beta": 103.34}, "sites": [["Pd", "2a", 0, 0, 0], ["Sc", "4i", 0.1661, 0, 0.0993], ["Sc", "4i", 0.1719, 0, 0.5717], ["Sc", "4i", 0.4956, 0, 0.7578], ["Se", "2c", 0, 0, 0.5], ["Se", "4i", 0.3326, 0, 0.1679], ["S", "4i", 0.3318, 0, 0.6635]], "relaxed_in": "r²SCAN", "starting_structure": "a calculated one from the Alexandria database"}, "ground_state": {"method": "r²SCAN", "program": "our DFT code", "energy_above_hull_meV_per_atom": 75, "magnetic_order": "none"}, "notes_on_the_results": {"notes": ["Part of Sc 3d lies far down, among the s bands, which pull its lower mark down to −8.4 eV, so that isn't given as a value.", "Within 1.5 eV of the Fermi level the density of states, per eV and atom and averaged over about 0.1 eV, is highest (1.62) at the upper end of that range. Unaveraged, it is under 0.002, as in a gap or a very light band, from about −2.18 to −1.48 eV."]}, "run_times": {"this_property": ["Our DFT code, r²SCAN single point with density of states (12 atoms, 500 k-points, 2,916-point k-mesh for the density of states): 81 s on 16 vCPUs (AMD EPYC)."]}}